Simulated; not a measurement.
{"formula": "AgTe2Se", "space_group": "I4mm", "property": "relaxed structure and formation energy", "method": {"name": "r²SCAN+rVV10", "program": "dft"}, "notes": ["A learned potential took the relaxation's first steps, and DFT finished it. No distortion of lower symmetry was looked for, except any that an order of spins or orbitals brings, so the crystal may be unstable against one.", "The values with spin–orbit coupling rest on a further run, with no atom moved. All the others leave it out.", "The hull is built from a list of measured and predicted phases of these elements, in the same method. Most of those were relaxed by a learned potential and then loosely by DFT, which in a few left the potential's cell as it was.", "In our tests the cohesive energies of 22 transition metals missed by 0.4 eV per atom on average, and a compound carries its elements' errors in proportion.", "The states at the Fermi level are averaged over about 0.1 eV.", "A label such as Te1 counts that element's sites, in the structure's order.", "The formation energy is relative to fcc Ag, trigonal Te and trigonal Se.", "Our list of phases has no other structure of this formula, so none was compared."], "values": {"formation_energy_eV_per_atom": -0.015, "energy_above_hull_meV_per_atom": 39, "cohesive_energy_eV_per_atom": 2.73, "band_gap_eV": 0.0, "states_at_fermi_level_per_eV_per_atom": 0.28, "unenhanced_sommerfeld_coefficient_mJ_per_K2_per_mol_of_atoms": 0.65, "density_g_per_cm3": 7.15, "volume_Å3_per_atom": 25.68, "magnetic_order": "none", "formation_energy_with_spin_orbit_eV_per_atom": -0.012, "band_gap_with_spin_orbit_eV": 0.0, "states_at_fermi_level_with_spin_orbit_per_eV_per_atom": 0.28, "dimensions_of_bonding": 3, "is_polar": true, "nearest_neighbours_Å": {"Ag–Se": 2.86, "Te–Te": 2.89}, "neighbours": {"Ag": "1 Se at 2.86 Å and 5 Te (4 at 2.96 and 1 at 2.99 Å) [AgSeTe₅ octahedron]", "Te1": "1 Te at 2.89 Å, 4 Se at 2.96 Å and 1 Ag at 2.99 Å", "Te2": "1 Te at 2.89 Å, 4 Ag at 2.96 Å and 1 Se at 2.98 Å", "Se": "1 Ag at 2.86 Å and 5 Te (4 at 2.96 and 1 at 2.98 Å)"}, "lowest_mixture_of_other_formulas": [{"formula": "Ag2Se", "space_group": "P2_12_12_1", "share_of_atoms": 0.375, "formation_energy_eV_per_atom": -0.125, "structure_is_from": "the Materials Project"}, {"formula": "Te2Se", "space_group": "C2", "share_of_atoms": 0.375, "formation_energy_eV_per_atom": -0.019, "structure_is_from": "our own calculations"}, {"formula": "Te", "share_of_atoms": 0.25}], "energy_above_that_mixture_meV_per_atom": 39}, "structure": {"cell": {"a": 4.188, "c": 11.712}, "sites": [["Ag", "2a", 0, 0, 0], ["Te", "2a", 0, 0, 0.2553], ["Te", "2a", 0, 0, 0.5021], ["Se", "2a", 0, 0, 0.7562]], "relaxed_in": "r²SCAN+rVV10", "before_relaxation": {"source": "a calculated one from the Alexandria database", "space_group": "I4mm", "cell": {"a": 4.222, "c": 11.905}, "sites": [["Ag", "2a", 0, 0, 0], ["Te", "2a", 0, 0, 0.257], ["Te", "2a", 0, 0, 0.5031], ["Se", "2a", 0, 0, 0.7551]]}}, "notes_on_the_results": {"notes": ["Through its 4 Se, Te1 shares edges with 4 Te, and corners with 8 Te (Te–Se–Te 90 to 180°). Through its 1 Se, Te2 shares corners with 4 Te (Te–Se–Te 90°). That count leaves out Ag.", "The relaxed crystal is itself among the listed phases, one from Alexandria.", "No lower state came from starting with parallel spins."], "on_the_method": {"known_error": "On compounds with a large volume per atom in our tests, it missed measured formation enthalpies by 0.06 eV per atom and volumes by 1.7% on average. Its competing phases and elements may have used any of our builds. Put on one zero, their energies agreed within 0.13 meV per atom in nine of ten, but about one magnetic run in fifty ended in another state."}}, "run_times": {"relaxation_and_ground_state": ["The learned potential PET-MAD, first guess at the structure, which DFT may not use (4 atoms): 19 s on 4 vCPUs (Intel Xeon).", "r²SCAN+rVV10 single point, 4 runs (4 atoms): from 6 s (288 k-points, light settings) to 11 s (288 k-points, spin-polarised, light settings) on 4 vCPUs (AMD EPYC), summing to 34 s.", "r²SCAN+rVV10 relaxation (4 atoms, 400 k-points, 5 steps): 14 s on 4 vCPUs (AMD EPYC).", "r²SCAN+rVV10 relaxation (4 atoms, 2,048 k-points, 6 steps): 16 s on 16 vCPUs (AMD EPYC).", "r²SCAN+rVV10 single point with band energies (4 atoms, 512 k-points, bands at 187 k-points): 19 s on 4 vCPUs (AMD EPYC).", "r²SCAN+rVV10 single point with density of states (4 atoms, 1,728 k-points): 21 s on 4 vCPUs (AMD EPYC).", "r²SCAN+rVV10+SOC single point with density of states (4 atoms, 1,728 k-points): 24 s on 16 vCPUs (AMD EPYC).", "Together these used 18 vCPU-minutes."]}}